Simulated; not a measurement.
{"formula": "Cs4CeY3Se8", "space_group": "R-3m", "property": "effective masses", "method": {"name": "r²SCAN+rVV10 without spin–orbit coupling or phonons, as the bare bands' conductivity masses, averaged over each edge's carriers at 300 K", "program": "The DFT code and BoltzTraP2 26.3.1"}, "notes": ["A carrier's mass is the harmonic mean over directions.", "The distance to the next band is the least at one k-point, among the states within 0.1 eV of the edge.", "A density-of-states mass is that of one band with both spins which would hold as many carriers.", "The moments are held in their order, which a real crystal may have lost at 300 K. Another order, even of nearly the same energy, can halve or double a heavy mass.", "Values are capped at 50 mₑ. A heavier mass is only rough, and the interpolation's noise can make it far too light.", "The calculated cell is nearly 4 copies of a smaller one. That folds the bands, so the next band can be the same one, brought from another wavevector.", "The remaining notes are on the crystal's structure and ground state.", "r²SCAN leaves the 4f electron of trivalent Ce at the Fermi level, which can make an insulator a metal. A partly filled 4f shell has several states in r²SCAN, and a calculation can end in one that is up to 0.1 eV per atom above the lowest.", "Beside the open 4f shell of trivalent Ce, Eu or Yb, the gap in r²SCAN+rVV10 usually opens at the 4f levels, and was 4 to 8 times too narrow in our tests on five oxides.", "r²SCAN+rVV10 can choose the wrong magnetic order, or give one to a crystal that really has none."], "caution": "Some of these results are doubtful; see the notes after them.", "structure": {"cell": {"a": 8.527, "c": 24.95}, "sites": [["Cs", "3a", 0, 0, 0], ["Cs", "9e", 0.5, 0, 0], ["Ce", "3b", 0, 0, 0.5], ["Y", "9d", 0.5, 0, 0.5], ["Se", "6c", 0, 0, 0.2287], ["Se", "18h", 0.1625, 0.8375, 0.1038]], "relaxed_in": "r²SCAN+rVV10", "starting_structure": "a calculated one from the Alexandria database"}, "values": {"electron_mass_mₑ": 0.55, "electron_masses_by_direction_mₑ": {"in the ab plane": 0.52, "along c": 0.62}, "electron_density_of_states_mass_mₑ": 0.91, "effective_density_of_conduction_states_at_300_K_per_cm3": 2.2e+19, "distance_to_the_next_conduction_band_of_its_spin_eV": 0.0, "distance_to_the_conduction_bottom_of_the_other_spin_eV": 0.03, "hole_mass_mₑ": "over 50", "hole_masses_by_direction_mₑ": {"in the ab plane": "over 50", "along c": "over 50"}, "hole_density_of_states_mass_mₑ": 16, "effective_density_of_valence_states_at_300_K_per_cm3": 1.6e+21, "distance_to_the_next_valence_band_of_its_spin_eV": 1.51, "distance_to_the_valence_top_of_the_other_spin_eV": 1.48}, "ground_state": {"method": "r²SCAN+rVV10", "program": "dft", "energy_above_hull_meV_per_atom": 4, "magnetic_order": "ferromagnetic", "kind_of_order_is_decided_in_this_method": false}, "notes_on_the_results": {"notes": ["Three bands of one spin meet at the conduction bottom, to within 5 meV.", "Holes: 1600 mₑ in the ab plane and 1800 along c, with a harmonic mean of 1700. Their density-of-states mass, that of one band with both spins which would hold as many carriers as all their valleys do, is 16.0 mₑ. At the edge's own wavevector, the next band of its spin lies 1.51 eV lower. Among the states within 0.1 eV of the edge, that vertical distance is no smaller. The other spin's edge lies about 1.48 eV lower.", "The gap of these bands, 0.72 eV, is well under HSE06's, 2.67, so their edges may be other states than the real ones, or have other shapes.", "The conduction band may be cerium's 4f, which r²SCAN misplaces.", "The remaining notes are on the crystal's structure and ground state.", "The magnetic order is undecided, since the lowest states are too close to rank with confidence. The spins lie 8.5 Å or more apart and hardly couple, so they would be paramagnetic at all but the lowest temperatures."], "on_the_method": {"known_error": "We have no test on magnets or on bands as narrow as its holes', whose masses depend strongly on the functional, and whose real carriers often hop as small polarons."}}, "run_times": {"this_property": ["r²SCAN+rVV10 single point with band energies, 6 runs (16 atoms, 128 k-points, spin-polarised): from 54 s (bands at 141 k-points) to 8.6 min (bands at 320 k-points) on 16 vCPUs, summing to 18 min.", "BoltzTraP2, band interpolation and Boltzmann transport (16 atoms, 9 bands, 366 irreducible k-points): 10 s on 4 vCPUs (AMD EPYC).", "Together these used 4.9 vCPU-hours."]}}